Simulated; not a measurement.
{"formula": "Al5S8", "space_group": "F-43m", "property": "band gap", "method": {"name": "HSE06, without phonons or spin–orbit coupling", "program": "dft", "known_error": "In our tests HSE06 and r²SCAN disagreed on which magnets are half-metals, as on Co₂MnSi and Co₂FeSi, and we have no test of one spin's gap against measurement."}, "notes": ["HSE06 exaggerates a metal's splitting of the spins, and can make a half-metal of one that really has no such gap, or no moments.", "The calculation keeps the crystal's symmetry, so it could miss a gap that needs orbitals or charges to order, or atoms to pair."], "caution": "The crystal's structure or ground state is in some doubt; see the notes after the results.", "values": {"band_gap_eV": 0.0, "gap_of_one_spin_eV": 3.17, "sizes_of_the_largest_moments_within_atomic_spheres_μB": {"S": 0.16}}, "structure": {"cell": {"a": 9.891}, "sites": [["Al", "4a", 0, 0, 0], ["Al", "16e", 0.3827, 0.3827, 0.3827], ["S", "16e", 0.1334, 0.1334, 0.1334], ["S", "16e", 0.6205, 0.6205, 0.6205]], "relaxed_in": "r²SCAN", "starting_structure": "a calculated one from the Alexandria database"}, "ground_state": {"method": "r²SCAN", "program": "dft", "energy_above_hull_meV_per_atom": 75, "band_gap_eV": 0.0, "magnetic_order": "ferromagnetic"}, "notes_on_the_results": {"notes": ["It is a half-metal in HSE06: the majority spin has a gap of 3.17 eV, with the Fermi level about 0.3 eV above the gap's lower edge.", "In r²SCAN it isn't a half-metal.", "The remaining notes are on the crystal's structure and ground state.", "DFT often gives a metal weak moments that the real one lacks, so this one's may not be real."]}, "run_times": {"this_property": ["HSE06 single point (13 atoms, 4×4×4 k-mesh, spin-polarised): 18 s on 16 vCPUs (AMD EPYC)."]}}